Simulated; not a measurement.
{"formula": "NaCuThSe3", "space_group": "Cmcm", "property": "band gap", "method": {"name": "HSE06, without phonons or spin–orbit coupling, but for the values that name the coupling", "program": "dft", "known_error": "In our tests on 80 compounds of Cu or Ag, HSE06 missed the measured gap by 0.35 eV on average, and was usually too narrow."}, "notes": ["The change that spin–orbit coupling makes to the gap is from HSE06 made self-consistent with it.", "Coordinates of k are in the reciprocal axes of the conventional cell."], "values": {"band_gap_eV": 2.34, "gap_type": "indirect", "valence_top_at": "Γ", "conduction_bottom_at": "zone-boundary point k = (0, 1, 0)", "least_direct_gap_eV": 2.4, "least_direct_gap_at": "zone-boundary point k = (0, 1, 0)", "band_gap_with_spin_orbit_eV": 2.27, "least_direct_gap_with_spin_orbit_eV": 2.38}, "structure": {"cell": {"a": 4.124, "b": 13.256, "c": 10.876}, "sites": [["Na", "4c", 0, 0.2463, 0.25], ["Cu", "4c", 0, 0.526, 0.25], ["Th", "4a", 0, 0, 0], ["Se", "4c", 0, 0.9176, 0.25], ["Se", "8f", 0, 0.3596, 0.5756]], "relaxed_in": "r²SCAN+rVV10", "starting_structure": "a calculated one from the Alexandria database"}, "ground_state": {"method": "r²SCAN+rVV10", "program": "dft", "energy_above_hull_meV_per_atom": 2, "band_gap_eV": 1.84, "band_gap_with_spin_orbit_eV": 1.79, "magnetic_order": "none"}, "run_times": {"this_property": ["HSE06 single point with band energies (12 atoms, 48 k-points, bands at 1 k-point): 19 s on 16 vCPUs (AMD EPYC).", "HSE06 single point (12 atoms, 12 k-points): 15 s on 16 vCPUs (Intel Xeon).", "HSE06+SOC single point (12 atoms, 12 k-points): 77 s on 16 vCPUs (Intel Xeon).", "Together these used 30 vCPU-minutes."]}}